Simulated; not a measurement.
{"formula": "SbF3", "space_group": "P4/nmm", "property": "electric field gradients and quadrupole couplings", "method": {"name": "r²SCAN+rVV10", "program": "dft", "known_error": "In our tests on 74 crystals, 83 quadrupole couplings of various elements lay typically 10% from the measured ones, and within 25% four times in five, though small ones can be far off."}, "notes": ["The gradients are for atoms at rest. Vzz is the tensor's principal value of largest size. A coupling is the size of eQVzz/h, for the isotope's tabulated quadrupole moment Q (Stone, IAEA, INDC(NDS)-0833, 2021). A site's number counts its element's sites in the structure's order.", "Spin–orbit coupling is left out, which can move the gradients at and beside Sb. In our tests it moved some heavy elements' by next to nothing, and Bi's in Bi₂Se₃ by over half.", "The remaining notes are on the crystal's structure and ground state.", "The gap of a halide in r²SCAN+rVV10 is typically 25 to 35% too narrow, by our tests.", "With spin–orbit coupling a gap in r²SCAN+rVV10 is usually too narrow, so it needn't be nearer the real one than the gap without."], "values": {"sites": {"Sb": {"Vzz_1e21_V_per_m2": -39.4, "asymmetry": 0.0, "Vzz_axis": "along c (towards a neighbouring F)", "isotope": "121Sb", "quadrupole_coupling_size_MHz": 517, "highest_NQR_line_MHz": 155}, "F1": {"Vzz_1e21_V_per_m2": 14.1, "asymmetry": 0.0}, "F2": {"Vzz_1e21_V_per_m2": 13.3, "asymmetry": 0.18}}}, "measured": ["Measured on SbF3 (Ama2): field gradient asymmetry 0.052 (for Sb, at 298 K, by nuclear quadrupole resonance).", "Measured on SbF3 (Ama2): quadrupole coupling 527.1 MHz (for Sb, for ¹²¹Sb, at 298 K, by nuclear quadrupole resonance)."], "structure": {"origin_choice": 2, "cell": {"a": 5.998, "c": 4.981}, "sites": [["Sb", "2c", 0.25, 0.25, 0.0684], ["F", "2c", 0.25, 0.25, 0.6859], ["F", "4d", 0, 0, 0]], "relaxed_in": "r²SCAN+rVV10", "starting_structure": "a calculated one from the Open Quantum Materials Database"}, "ground_state": {"method": "r²SCAN+rVV10", "program": "dft", "energy_above_hull_meV_per_atom": 94, "magnetic_order": "none"}, "notes_on_the_results": {"notes": ["By Löwdin's projections, Sb's p orbital along the axis of Vzz holds 0.61 electrons, and the two across it 0.41 each on average. These counts move charge from anions to cations, so they compare only between sites with like neighbours, and to about 0.03 electron. In our tests an imbalance of under 0.2 electron followed the gradient poorly.", "The remaining notes are on the crystal's structure and ground state.", "The crystal lies 94 meV per atom above another structure of this formula, a measured one (COD 1527327) in space group Ama2."]}, "run_times": {"this_property": ["r²SCAN+rVV10 single point with electric field gradients (8 atoms, 200 k-points): 8 s on 4 vCPUs (AMD EPYC).", "r²SCAN+rVV10 single point (8 atoms, 200 k-points): 10 s on 4 vCPUs (AMD EPYC).", "Together these used 72 vCPU-seconds."]}}